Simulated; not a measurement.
{"formula": "Ba3In2O6", "space_group": "I4/mmm", "property": "point defect", "of": {"defect": "K on Ba's site", "site": ["Ba", "4e", 0, 0, 0.1831]}, "method": {"name": "DD-RSH-CAM supercell at one k-point, with the atoms held where r²SCAN left them after a search in PBEsol, and corrected for its size", "program": "VASP 6.6.1, with our DFT code for the band gap and the permittivities, and pydefect 0.10.1 for the correction", "known_error": "Four deep acceptors' levels were 0.4 to 1.2 eV deeper than measured."}, "notes": ["Charges from +1 to −1 were calculated, in a supercell of 99 atoms whose images lie 12.6 Å apart. There, at one mean-value k-point, away from Γ, VASP relaxed nine defect structures with PBEsol, and then, with r²SCAN, the best at each charge that the defect held. A relaxation stops, often at its first step in the second functional, once it is predicted to gain under 4 meV more in the first or 8 meV in the second, and that gain is counted. One that runs out of steps may have up to 50 meV left. The size correction (after Kumagai and Oba) uses a static permittivity of 17 to 25 by axis. Of two sites it is on the one that is lowest at a charge of −1, by 0.33 eV in PBEsol. Its other charges were started only there, and on another site its levels may differ.", "This K has no valence electron left to give once the defect's charge is −1, so at +1 the further holes are on the host's atoms, some of which may have formed a new bond. Only the nearest neighbours are listed, so longer bonds may be left out.", "The remaining notes are on the crystal's structure and ground state.", "The gap of an oxide of Zn, Cd, In or tetravalent Sn in r²SCAN is often half the real one."], "caution": "Some of these results are doubtful; see the notes after them.", "values": {"host_band_gap_eV": 3.1, "stable_charges": [1, 0, -1], "further_charges_may_be_stable": true, "transition_levels": [{"charges": "+1/0", "above_valence_band_eV": 0.57, "below_conduction_band_eV": 2.54}, {"charges": "0/-1", "above_valence_band_eV": 0.96, "below_conduction_band_eV": 2.14}]}, "structure": {"cell": {"a": 4.203, "c": 21.653}, "sites": [["Ba", "2a", 0, 0, 0], ["Ba", "4e", 0, 0, 0.1831], ["In", "4e", 0, 0, 0.3977], ["O", "4e", 0, 0, 0.3016], ["O", "8g", 0, 0.5, 0.084]], "relaxed_in": "r²SCAN", "starting_structure": "a measured one from the Crystallography Open Database"}, "ground_state": {"method": "r²SCAN", "program": "our DFT code", "energy_above_hull_meV_per_atom": 0, "magnetic_order": "none"}, "notes_on_the_results": {"notes": ["VASP then ran DD-RSH-CAM on three of the defect's structures and on the perfect cell, with the atoms held. Those are the states that were stable in r²SCAN or might become so, and the hybrid hasn't tested any other charge. The valence-band top is the perfect cell's highest level, moved by r²SCAN's step from its k-point to the true top, and the gap of 3.1 eV is DD-RSH-CAM's by our DFT code. DD-RSH-CAM's share of exact exchange falls from 100% at short range to 24% at long range, which is the inverse of the crystal's electronic permittivity, and is half way between at 0.4 Å.", "As the Fermi level rises through the gap, the defect's charge goes from +1 to 0, then −1. (+1/0) lies 0.57 eV above the valence-band top and 2.54 eV below the conduction-band bottom. (0/−1) lies 0.96 eV above the valence-band top and 2.14 eV below the conduction-band bottom.", "Counting from the valence-band top, the study from r²SCAN's energies, in HSE06's gap of 2.1 eV, has (0/−1) at 0.41 eV. That puts (0/−1) 1.69 eV below HSE06's conduction-band bottom. That study's energy at a charge of 0 isn't plain r²SCAN's, whose self-interaction tends to spread a carrier. The trapped hole's energy is taken from its orbital, as calculated in the same structure without that carrier.", "At a charge of −1, it has 9 O at 2.61 to 3.16 Å, where Ba had 9 O at 2.57 to 3.00 Å. At a charge of 0, with one unpaired electron and 80% of the atoms' spin on one O, it has 8 O at 2.60 to 3.17 Å, where Ba had 9 O at 2.57 to 3.00 Å (of which 1 O is now 3.19 Å away). At a charge of +1, it has 7 O at 2.49 to 3.11 Å, where Ba had 9 O at 2.57 to 3.00 Å (of which 2 O are now 3.25 to 3.64 Å away), and lies 0.3 Å off the site, and one O atom has moved 2.7 Å off its site.", "At a charge of 0, DD-RSH-CAM leaves a force of 1.1 eV/Å, net of any in the perfect cell, on an atom, so that state might gain up to some tenths of an eV by relaxing. With self-interaction taken out, the study in r²SCAN traps a hole 0.41 eV from the valence-band top, at a charge of 0. Methods can differ by half an eV or more on such a carrier, even on one structure.", "No starting structure put a second hole into the first one's distortion, so a state with two may lie lower than any here, which would deepen its level or add one.", "In the study in r²SCAN, the last hole at a charge of +1 is bound hardly more deeply, if at all, than one that traps itself in the perfect crystal, which gains 0.18 eV with its self-interaction avoided. So it may belong or pass to the host, and that charge may not be stable. In our tests on nine oxides of Zn, Cd or main-group metals, DD-RSH-CAM's gap was always wider than the measured one, by 0.7 eV on average. So this gap may be too wide, and levels may lie nearer one edge or both than is given."]}, "run_times": {"this_property": ["Our DFT code, r²SCAN DFPT permittivity and Born charges with their ground state (11 atoms, 100 k-points, further k-points of its own for the field's response): 10 s on 16 vCPUs (AMD EPYC).", "Our DFT code, RPA@r²SCAN dielectric matrix at one q-point with its ground state (11 atoms, 9 k-points, 798 empty bands, 150 eV screening cutoff): 16 s on 16 vCPUs (AMD EPYC).", "Our DFT code, DD-RSH-CAM single point (11 atoms, 147 k-points): 66 s on 16 vCPUs (AMD EPYC).", "Our DFT code, DD-RSH-CAM's screened stand-in single point with band energies (11 atoms, 147 k-points, bands at 2 k-points): 2.4 min on 16 vCPUs (AMD EPYC).", "Our DFT code, r²SCAN single point (11 atoms, 64 k-points): 6 s on 4 vCPUs (AMD EPYC).", "Our DFT code, HSE06 single point with band energies (11 atoms, 147 k-points, bands at 2 k-points): 84 s on 16 vCPUs (AMD EPYC).", "Our DFT code, r²SCAN single point with band energies (11 atoms, 147 k-points, bands at 4 k-points): 22 s on 4 vCPUs (Intel Xeon).", "Our DFT code, r²SCAN DFPT Γ-point phonons, permittivity and Born charges with their ground state (11 atoms, 100 k-points, further k-points of its own for the field's response): 35 s on 16 vCPUs (AMD EPYC).", "pydefect, finite-size charge corrections, 19 runs: 2 to 4 s each on 4 vCPUs, summing to 47 s.", "Its runs, timed or not, include those on the perfect crystal, and the semilocal search for the defect's structures."]}}